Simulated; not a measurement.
{"formula": "AgTiF5", "space_group": "C2/c", "property": "spin–orbit splittings at the band edges", "method": {"name": "r²SCAN with spin–orbit coupling", "program": "dft", "known_error": "In our tests on 11 semiconductors with no atom heavier than tellurium, r²SCAN's split-off energies were typically 5% under the measured ones (in Carrier and Wei, arXiv:cond-mat/0403409), while its gaps are usually too narrow, and its spin splittings have had only one test against measurement (Sakano et al., arXiv:1205.3005)."}, "notes": ["The bands, and so the gap, were made self-consistent with spin–orbit coupling, with no atom moved.", "The crystal has an inversion, which with time reversal keeps every level twofold, so no band's spins are split.", "Coordinates of k are in the reciprocal axes of the conventional cell.", "The remaining notes are on the crystal's structure and ground state.", "r²SCAN puts Cu's and Ag's filled d levels too high, so such a compound's gap is typically 1 to 2 eV too narrow, and can close."], "values": {"r²SCAN_gap_without_the_coupling_eV": 1.91, "r²SCAN_gap_with_the_coupling_eV": 1.86, "valence_top_at": "zone-boundary point k = (0.5, 0.5, 0)", "conduction_bottom_at": "zone-boundary point k = (0.5, 0.5, 0)", "valence_spin_splitting_meV": 0, "valence_spin_splitting_coefficient_α_eV_Å": 0, "conduction_spin_splitting_meV": 0, "conduction_spin_splitting_coefficient_α_eV_Å": 0}, "structure": {"cell": {"a": 7.769, "b": 8.137, "c": 7.632, "beta": 118.66}, "sites": [["Ag", "4a", 0, 0, 0], ["Ti", "4b", 0, 0.5, 0], ["F", "4e", 0, 0.448, 0.25], ["F", "8f", 0.0355, 0.2823, 0.9668], ["F", "8f", 0.2299, 0.0298, 0.362]], "relaxed_in": "r²SCAN", "starting_structure": "a guess, made by putting other elements into another crystal's structure, and relaxing or resizing it with learned potentials"}, "ground_state": {"method": "r²SCAN", "program": "dft", "energy_above_hull_meV_per_atom": 3, "magnetic_order": "none"}, "notes_on_the_results": {"notes": ["Without the coupling, neither edge is a threefold level that lies clear of the other bands, so no split-off energy is given."]}, "run_times": {"this_property": ["r²SCAN+SOC single point with band energies (14 atoms, 45 k-points, with a search for the band edges over many further k-points): 12 s on 16 vCPUs (AMD EPYC)."]}}